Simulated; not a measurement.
{"formula": "Na2Ti6O13", "space_group": "C2/m", "property": "the paramagnet's gap, local moments and mass enhancement, from its d electrons' repulsion", "method": {"name": "DFT+DMFT, starting from the crystal as relaxed in r²SCAN", "program": "w2dynamics 1.1.5; Quantum ESPRESSO 7.5; TRIQS 4.0.2", "settings": {"double_counting": "following", "bands": "pbesol", "kelvin": 600, "anion_u": true}, "run_in": "PBEsol+DMFT at 600 K", "by_quantity": ["band gap: PBEsol+DMFT at 600 K, paramagnetic"], "in_general": "Dynamical mean-field theory solves open d shells' density–density repulsion by quantum Monte Carlo, without magnetic order, spin–orbit coupling or correlations between atoms. It starts from DFT, with a fixed U lowering anions' p levels. U is from linear response (±0.5 eV), and J 70% of the atom's. Gaps are mostly within 1 eV of measurement (Fe₂O₃'s is nearly doubled), γ within about threefold. Some Mott insulators stay metallic. This calculation starts from PBEsol's bands. In our tests its gaps on r²SCAN's and PBEsol's bands differed by up to about 0.8 eV, either way. On r²SCAN's its γ was lower in 9 of 10 metals, typically by 15%, and so further below measurement in 8. On r²SCAN's bands over a third of the high-spin oxides of Mn, Fe and Co didn't settle, and so got no values. On PBEsol's, the fluoride MnF₂'s gap is 2 to 4 eV too narrow. Quantum ESPRESSO gives the bands and U. TRIQS gives the orbitals and lattice sums, and w2dynamics the Monte Carlo, which TRIQS repeats. Our own scripts run the loop, fit the self-energy, and derive gaps, masses and γ.", "caveats": ["A broad band may give none, though it holds many states. The gap is found from a self-energy that is continued from imaginary frequencies, so gaps that differ by under about 0.4 eV may differ only by noise.", "Hund's coupling, the double counting and the use of a U on anions were chosen here to suit measured gaps, masses and heat capacities, perhaps including this crystal's."]}, "structure": {"cell": {"a": 15.103, "b": 3.727, "c": 9.204, "beta": 98.97}, "sites": [["Na", "4i", 0.4618, 0, 0.2667], ["Ti", "4i", 0.1148, 0, 0.0956], ["Ti", "4i", 0.1655, 0, 0.4356], ["Ti", "4i", 0.227, 0, 0.7696], ["O", "2a", 0, 0, 0], ["O", "4i", 0.0699, 0, 0.2917], ["O", "4i", 0.1262, 0, 0.6141], ["O", "4i", 0.1625, 0, 0.9127], ["O", "4i", 0.2407, 0, 0.2464], ["O", "4i", 0.2974, 0, 0.571], ["O", "4i", 0.3557, 0, 0.8819]], "relaxed_in": "r²SCAN", "starting_structure": "a measured one from the Crystallography Open Database"}, "values": {"paramagnet's_state_by_DMFT_(insulator_semimetal_bad_metal_damped_metal_or_Fermi_liquid)": "insulator", "paramagnet's_gap_by_DMFT_in_eV": 4.4, "magnetic_ions'_share_of_the_states_at_the_poorer_edge_of_the_gap_by_DMFT_taken_as_0_if_there_is_no_gap_or_a_wide_band_sets_it_in_%": 0, "mass_enhancement_by_DMFT": null, "electronic_heat_capacity_coefficient_γ_by_DMFT_per_formula_unit_in_mJ/(mol_K²)": null, "paramagnet's_largest_lasting_local_moment_along_one_axis_by_DMFT_in_μB": 0.0, "largest_instantaneous_local_moment_along_one_axis_by_DMFT_in_μB": 1.19}, "notes_on_the_results": {"notes": ["DFT+DMFT of the paramagnet at 600 K, by w2dynamics and TRIQS on Quantum ESPRESSO's PBEsol bands without spin. The p levels are lowered by a fixed U, from linear response in other compounds: 8 eV on O. The d shells have U from linear response and J at 70% of the free atom's: 4.6 and 0.57 eV for Ti1; 4.6 and 0.57 eV for Ti2; 4.6 and 0.57 eV for Ti3.", "The paramagnet is an insulator, with a gap of 4.4 eV, where the bands have a gap of 3.9 eV. In their nearest 0.5 eV, the main bodies of states are 1% Ti1 d, 2% Ti2 d and 2% Ti3 d on the filled side and 43% Ti1 d, 21% Ti2 d and 29% Ti3 d on the empty one.", "Ti1's d shell holds 1.53 electrons with its share of the bonds (1.76 in the bands), and that number fluctuates by ±0.94. Electrons in each orbital: t₂g 0.24; t₂g 0.25; t₂g 0.27; eg 0.39; eg 0.39.", "Ti1's moment is 1.17 μB at any instant, as a root mean square along one axis, and 0.00 μB of that lasts rather than being screened. Its d states peak at about −4.8, +2.5, +3.4, +4.4 and +6.1 eV from the middle of the gap.", "Ti2's d shell holds 1.56 electrons with its share of the bonds (1.80 in the bands), and that number fluctuates by ±0.94. Electrons in each orbital, lowest level first: 0.25; 0.27; 0.27; 0.37; 0.39.", "Ti2's moment is 1.18 μB at any instant, as a root mean square along one axis, and 0.00 μB of that lasts rather than being screened. Its d states peak at about +3.0 and +5.2 eV from the middle of the gap.", "Ti3's d shell holds 1.57 electrons with its share of the bonds (1.80 in the bands), and that number fluctuates by ±0.94. Electrons in each orbital, lowest level first (x lies along a, and z at right angles to a and b): mixed 0.22; mixed 0.29; mixed 0.30; mixed 0.37; dxz 0.39.", "Ti3's moment is 1.19 μB at any instant, as a root mean square along one axis, and 0.01 μB of that lasts rather than being screened. Its d states peak at about −4.7, +3.2 and +4.9 eV from the middle of the gap. Peaks that lie over 1 eV away are rough, and may merge. A broad band may give none, though it holds many states. The gap is found from a self-energy that is continued from imaginary frequencies, so gaps that differ by under about 0.4 eV may differ only by noise."]}, "run_times": {"this_calculation": ["Quantum ESPRESSO, DFPT@PBEsol linear-response Hubbard U with its ground state (21 atoms, 3 perturbed atoms, coarse k- and q-meshes): 25 min on 16 vCPUs (AMD EPYC)."]}}